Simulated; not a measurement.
{"formula": "La3CoGa3Ge2", "space_group": "P-62m", "property": "relaxed structure and formation energy", "method": {"name": "r²SCAN", "program": "dft", "known_error": "On magnetic metals in our tests, it missed measured formation enthalpies by 0.08 eV per atom and volumes by 2% on average. Its competing phases and elements may have used any of our builds. Put on one zero, their energies agreed within 0.13 meV per atom in nine of ten, but about one magnetic run in fifty ended in another state."}, "notes": ["A learned potential took the relaxation's first steps, and DFT finished it. No distortion of lower symmetry was looked for, except any that an order of spins or orbitals brings, so the crystal may be unstable against one.", "The hull is built from a list of measured and predicted phases of these elements, in the same method. Most of those were relaxed by a learned potential and then loosely by DFT, which in a few left the potential's cell as it was.", "In our tests the cohesive energies of 22 transition metals missed by 0.4 eV per atom on average, and a compound carries its elements' errors in proportion.", "The states at the Fermi level are averaged over about 0.1 eV.", "Our list of phases has no other structure of this formula, so none was compared.", "r²SCAN puts the magnetic metals Cr, Fe and Co too low in energy beside many of their compounds, so one that has been made can seem unstable, most of all where that element is among its competing phases. In our tests, the formation energies of CoSb, Co₂P, Zr₂Co, HfCo₂, FeGe, FeSi and Cr₃Si lay about 0.1 to 0.2 eV per atom above measured ones, but those of Pt's alloys with Cr or Fe (CrPt₃, FePt, FePt₃ and Fe₃Pt) lay about as far below.", "r²SCAN can give a metal moments that are too large, or that the real one lacks, and can choose the wrong order."], "structure": {"cell": {"a": 7.287, "c": 4.333}, "sites": [["La", "3f", 0.3948, 0, 0], ["Co", "1a", 0, 0, 0], ["Ga", "3g", 0.7834, 0, 0.5], ["Ge", "2d", "1/3", "2/3", 0.5]], "relaxed_in": "r²SCAN", "before_relaxation": {"source": "a calculated one from the Alexandria database", "space_group": "P-62m", "cell": {"a": 7.286, "c": 4.339}, "sites": [["La", "3f", 0.3947, 0, 0], ["Co", "1a", 0, 0, 0], ["Ga", "3g", 0.78, 0, 0.5], ["Ge", "2d", "1/3", "2/3", 0.5]]}}, "values": {"formation_energy_eV_per_atom": -0.673, "energy_above_hull_meV_per_atom": 105, "cohesive_energy_eV_per_atom": 4.32, "band_gap_eV": 0.0, "states_at_fermi_level_per_eV_per_atom": 0.38, "unenhanced_sommerfeld_coefficient_mJ_per_K2_per_mol_of_atoms": 0.91, "density_g_per_cm3": 6.92, "volume_Å3_per_atom": 22.14, "magnetic_order": "ferromagnetic", "kind_of_order_is_decided_in_this_method": true, "net_moment_μB_per_formula_unit": 0.6, "dimensions_of_bonding": 3, "is_polar": false, "nearest_neighbours_Å": {"Co–Ga": 2.68, "La–Co": 2.88, "Ga–Ge": 2.95}, "neighbours": {"La": "1 Co at 2.88 Å, 4 Ge at 3.12 Å, 6 Ga (4 at 3.30 and 2 at 3.57 Å) and 4 La at 3.88 Å", "Co": "6 Ga at 2.68 Å and 3 La at 2.88 Å", "Ga": "2 Co at 2.68 Å, 2 Ga at 2.73 Å, 2 Ge at 2.95 Å and 6 La (4 at 3.30 and 2 at 3.57 Å)", "Ge": "3 Ga at 2.95 Å and 6 La at 3.12 Å"}, "lowest_mixture_of_other_formulas": [{"formula": "La2Ga3Ge", "space_group": "Pmm2", "share_of_atoms": 0.667, "formation_energy_eV_per_atom": -0.85, "structure_is_from": "Alexandria"}, {"formula": "La4Ge3", "space_group": "I-43d", "share_of_atoms": 0.156, "formation_energy_eV_per_atom": -0.974, "structure_is_by_analogy": true}, {"formula": "LaCo2Ge2", "space_group": "I4/mmm", "share_of_atoms": 0.111, "formation_energy_eV_per_atom": -0.537, "structure_is_from": "the Materials Project"}, {"formula": "Co", "share_of_atoms": 0.067}], "energy_above_that_mixture_meV_per_atom": 105}, "notes_on_the_results": {"notes": ["The formation energy is relative to double hcp La, ferromagnetic fcc Co (lower in r²SCAN than its usual form), α-Ga and diamond Ge."]}, "run_times": {"relaxation_and_ground_state": ["The learned potential PET-OMat, first guess at the structure, which DFT may not use (9 atoms): 10 s on 4 vCPUs (AMD EPYC).", "r²SCAN single point, 7 runs: from 12 s (9 atoms, 96 k-points, spin-polarised) to 58 s (9 atoms, 588 k-points, spin-polarised) on 4 vCPUs, summing to 3.4 min.", "r²SCAN single point, 4 runs (spin-polarised): from 17 s (18 atoms, 294 k-points) to 1.7 min (36 atoms, 96 k-points, light settings) on 16 vCPUs, summing to 2.6 min.", "r²SCAN relaxation, 2 runs (spin-polarised): 12 s (9 atoms, 225 k-points, 4 steps) and 23 s (18 atoms, 5×5×5 k-mesh, 5 steps) on 16 vCPUs (AMD EPYC).", "r²SCAN single point with band energies (9 atoms, 588 k-points, bands at 116 k-points, spin-polarised): 52 s on 16 vCPUs (Intel Xeon).", "Together these used 80 vCPU-minutes."]}}